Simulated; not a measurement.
{"formula": "CuZn2GaTe4", "space_group": "I-42m", "property": "Seebeck coefficient against doping and temperature", "of": {"carriers": "holes"}, "method": {"name": "Boltzmann equation at a constant relaxation time, on HSE06's bands with spin–orbit coupling, as our own script fitted them to its levels and r²SCAN's", "program": "The DFT code and BoltzTraP2 26.3.1"}, "notes": ["BoltzTraP2 interpolated the bands from 180 k-points that symmetry leaves distinct, and misses further points near the edges by about 1 meV.", "Each mass is that of one parabolic band with as many holes and the same conductivity or Seebeck coefficient.", "The values without an axis are for grains of all orientations side by side.", "While one sign of carrier conducts, the coefficient depends on how the relaxation time changes with energy, and not on its length. The second set of values has scattering in proportion to the density of states, which in doped crystals missed measurements by more, nearly always falling short, and sometimes had the wrong sign.", "The highest power factor is sought among the dopings of 10¹⁷ to 10²¹ per cm³ that give the coefficient the carriers' own sign, and leave the Fermi level within 0.5 eV of the gap.", "Doping only moves the Fermi level in the static crystal's bands, which is crude at 10²¹ per cm³. Phonon drag and polarons are left out, and whether the crystal can be so doped or so heated isn't calculated.", "The remaining notes are on the crystal's structure and ground state.", "r²SCAN+rVV10 puts Cu's and Ag's filled d levels too high, so such a compound's gap is typically 0.6 to 1.1 eV too narrow, and can close.", "With spin–orbit coupling a gap in r²SCAN+rVV10 is usually too narrow, so it needn't be nearer the real one than the gap without."], "caution": "Some of these results are doubtful; see the notes after them.", "values": {"net_doping_per_cm3": [1e+18, 1e+19, 1e+20, 1e+21], "seebeck_coefficient_microvolt_per_K": {"300 K": [438, 247, 92, 28], "600 K": [537, 341, 162, 56], "900 K": [599, 402, 215, 83]}, "seebeck_coefficient_with_scattering_by_density_of_states_microvolt_per_K": {"300 K": [365, 186, 55, 7], "600 K": [471, 277, 107, 17], "900 K": [529, 333, 150, 29]}, "seebeck_coefficient_by_axis_microvolt_per_K": {"a": {"300 K": [439, 247, 92, 28], "600 K": [537, 341, 162, 57], "900 K": [599, 402, 215, 83]}, "c": {"300 K": [437, 247, 93, 27], "600 K": [538, 342, 163, 56], "900 K": [599, 402, 215, 84]}}, "conductivity_over_relaxation_time_1e18_per_ohm_m_s": {"300 K": [0.065, 0.64, 5.9, 46], "600 K": [0.06, 0.59, 5.6, 45], "900 K": [0.055, 0.55, 5.3, 44]}, "conductivity_over_relaxation_time_by_axis_1e18_per_ohm_m_s": {"a": {"300 K": [0.065, 0.64, 6.0, 46], "600 K": [0.06, 0.6, 5.7, 45], "900 K": [0.056, 0.56, 5.3, 44]}, "c": {"300 K": [0.064, 0.63, 5.9, 45], "600 K": [0.059, 0.59, 5.6, 44], "900 K": [0.055, 0.55, 5.3, 43]}}, "undoped_seebeck_coefficient_microvolt_per_K": {"900 K": -174}, "undoped_seebeck_coefficient_with_scattering_by_density_of_states_microvolt_per_K": {"900 K": -275}, "undoped_seebeck_coefficient_by_axis_microvolt_per_K": {"a": {"900 K": -232}, "c": {"900 K": -29}}, "undoped_conductivity_over_relaxation_time_1e18_per_ohm_m_s": {"900 K": 0.00048}, "undoped_conductivity_over_relaxation_time_by_axis_1e18_per_ohm_m_s": {"a": {"900 K": 0.00051}, "c": {"900 K": 0.00041}}, "undoped_carriers_of_each_sign_per_cm3": {"900 K": 3600000000000000.0}, "fermi_level_below_the_valence_band_top_eV": {"300 K": [-0.06, 0.01, 0.11, 0.42], "600 K": [-0.18, -0.06, 0.09, 0.41], "900 K": [-0.33, -0.15, 0.05, 0.4]}, "conductivity_mass_in_electron_masses": {"300 K": [0.44, 0.44, 0.48, 0.62], "600 K": [0.47, 0.48, 0.5, 0.63], "900 K": [0.51, 0.51, 0.53, 0.65]}, "seebeck_mass_in_electron_masses": {"300 K": [0.65, 0.66, 0.7, 0.94], "600 K": [0.7, 0.71, 0.74, 0.95], "900 K": [0.76, 0.76, 0.79, 0.97]}, "highest_power_factor_over_relaxation_time_1e10_W_per_m_K2_s": {"300 K": 5.3, "600 K": 16, "900 K": 31}, "doping_at_that_power_factor_per_cm3": {"300 K": 5e+19, "600 K": 2e+20, "900 K": 6e+20}, "seebeck_coefficient_at_that_power_factor_microvolt_per_K": {"300 K": 128, "600 K": 112, "900 K": 108}, "gap_of_these_bands_eV": 1.54}, "structure": {"cell": {"a": 6.041, "c": 12.051}, "sites": [["Cu", "2a", 0, 0, 0], ["Zn", "4d", 0, 0.5, 0.25], ["Ga", "2b", 0, 0, 0.5], ["Te", "8i", 0.245, 0.245, 0.1228]], "relaxed_in": "r²SCAN+rVV10", "starting_structure": "a calculated one from the Materials Project"}, "ground_state": {"method": "r²SCAN+rVV10", "program": "dft", "energy_above_hull_meV_per_atom": 5, "magnetic_order": "none"}, "notes_on_the_results": {"notes": ["The bands are r²SCAN's, corrected by a fit to HSE06's own levels at 36 k-points. Near the edges the fit misses a point that is left out of it by about 4 meV, on average.", "The bands have a gap of 1.54 eV, against a gap of 1.00 eV in r²SCAN with spin–orbit coupling.", "Within 0.3 eV of their top, the valence bands have maxima at Γ (one valley) and at Γ (one valley, 0.02 eV lower).", "The undoped values hang on the gap, and the coefficient above all on the assumption that electrons and holes have the same relaxation time. At 900 K they hold only for a perfect crystal, since a real one's defects can outnumber so few carriers. At 300 and 600 K the gap is too wide for the sums to give them."], "on_the_method": {"known_error": "In our only tests with gaps over 1 eV in r²SCAN, on three oxides and TiCoSb, whose gaps reach 2.2 eV, it fell short of all 14 measured coefficients, typically by a third."}}, "run_times": {"this_property": ["r²SCAN single point, 2 runs (8 atoms): 11 s (75 k-points) and 18 s (200 k-points) on 4 vCPUs (AMD EPYC).", "r²SCAN single point with band energies, 2 runs (8 atoms, 75 k-points): 15 s (bands at 17 k-points) and 20 s (bands at 49 k-points) on 4 vCPUs (AMD EPYC).", "r²SCAN+SOC single point with band energies, 4 runs (8 atoms, 75 k-points): from 21 s (bands at 32 k-points) to 44 s (bands at 91 k-points) on 16 vCPUs (AMD EPYC), summing to 2.0 min.", "r²SCAN+SOC single point with band energies, 2 runs (8 atoms, 75 k-points): 33 s (bands at 4 k-points) and 36 s (bands at 5 k-points) on 4 vCPUs (AMD EPYC).", "Gaussian-process model of a hybrid's correction to the bands, 3 runs: 1 to 2 s each on 4 vCPUs, summing to 4 s.", "HSE06+SOC single point with band energies, 2 runs (8 atoms, 16 k-points, light settings): 3.5 min (bands at 13 k-points) and 4.2 min (bands at 18 k-points) on 16 vCPUs (AMD EPYC).", "BoltzTraP2, band interpolation and Boltzmann transport (8 atoms, 16 bands, 180 irreducible k-points): 10 s on 4 vCPUs (Intel Xeon).", "BoltzTraP2, band interpolation and search for valleys (8 atoms, 16 bands, 180 irreducible k-points): 8 s on 4 vCPUs (Intel Xeon).", "Together these used 2.8 vCPU-hours."]}}